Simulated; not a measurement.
{"formula": "Cu2GaAlO4", "space_group": "P-3m1", "property": "infrared spectrum", "method": {"name": "r²SCAN, from the harmonic vibrations at Γ and the Born charges", "program": "dft", "known_error": "In our tests of r²SCAN on 200 measured infrared and Raman lines of 41 crystals, half of the frequencies were within 1.6% and nine in ten within 7%, soft ones worst, but no intensity was compared with a measurement."}, "notes": ["By symmetry, the optical modes are 3A1g + 3Eg, seen in Raman spectra alone; and 4A2u + 4Eu, seen in infrared spectra alone.", "The lines are at their harmonic, transverse frequencies. Stability away from Γ wasn't calculated. Only some are described one by one, mostly the strongest. Intensities are areas, averaged over directions and for a mole of the formula as it's written. A relative one has the largest as 100. Brackets give the direction of the field that is absorbed. Only the main shares of the kinetic energy are given. A line with no motion named may still stretch bonds.", "The remaining notes are on the crystal's structure and ground state.", "r²SCAN binds monovalent Cu in oxides too weakly against divalent Cu and the metal, by about 0.1 eV for each Cu atom in our test against measurement. So it makes Cu₂O unstable against CuO and Cu, though the real one is stable.", "r²SCAN puts Cu's and Ag's filled d levels too high, so such a compound's gap is typically 0.8 to 1.5 eV too narrow, and can close."], "structure": {"cell": {"a": 2.905, "c": 11.375}, "sites": [["Cu", "2d", "1/3", "2/3", 0.2534], ["Ga", "1a", 0, 0, 0], ["Al", "1b", 0, 0, 0.5], ["O", "2d", "1/3", "2/3", 0.0905], ["O", "2d", "1/3", "2/3", 0.4167]], "relaxed_in": "r²SCAN", "starting_structure": "a calculated one from the Open Quantum Materials Database"}, "values": {"infrared_active_lines": 8, "strongest_line_cm-1": 468, "its_intensity_km_per_mol": 1919, "total_intensity_km_per_mol": 4762, "highest_polar_longitudinal_frequency_cm-1": 849, "lines": [{"frequency_cm-1": 64, "symmetry": "Eu (⊥ c)", "relative_intensity": 0, "raman_active": false, "kinetic_energy": "O 38%, Ga 37%, Al 21%"}, {"frequency_cm-1": 399, "symmetry": "Eu (⊥ c)", "relative_intensity": 58, "raman_active": false, "kinetic_energy": "O 72%, Ga 26%"}, {"frequency_cm-1": 468, "symmetry": "Eu (⊥ c)", "relative_intensity": 100, "raman_active": false, "kinetic_energy": "O 51%, Al 49%", "motion": "stretches Al–O"}, {"frequency_cm-1": 645, "symmetry": "A2u (∥ c)", "relative_intensity": 79, "raman_active": false, "kinetic_energy": "O 78%", "motion": "stretches Cu–O"}, {"frequency_cm-1": 794, "symmetry": "A2u (∥ c)", "relative_intensity": 10, "raman_active": false, "kinetic_energy": "O 69%, Al 27%", "motion": "stretches Al–O and Cu–O"}], "all_absorbing_lines_cm-1": [64, 147, 271, 399, 425, 468, 645, 794], "their_relative_intensities": [0, 0, 0, 58, 1, 100, 79, 10]}, "ground_state": {"method": "r²SCAN", "program": "dft", "energy_above_hull_meV_per_atom": 9, "magnetic_order": "none"}, "notes_on_the_results": {"notes": ["The Born charges, as means over directions and each element's atoms, are 1.04 for Cu, 3.14 for Ga, 3.12 for Al and −2.08 for O."]}, "run_times": {"this_property": ["r²SCAN DFPT Γ-point phonons, permittivity and Born charges with their ground state (8 atoms, 225 k-points, 384-point k-mesh for the field's response in a reduced basis): 3.0 min on 16 vCPUs (Intel Xeon)."]}}